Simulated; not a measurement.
{"formula": "YHfAs2", "space_group": "R-3m", "property": "relaxed structure and formation energy", "method": {"name": "r²SCAN", "program": "dft", "known_error": "On compounds other than oxides and halides in our tests, it missed measured formation enthalpies by 0.06 eV per atom and volumes by 1.6% on average. Its competing phases and elements may have used any of our builds. Put on one zero, their energies agreed within 0.13 meV per atom in nine of ten, but about one magnetic run in fifty ended in another state."}, "notes": ["A learned potential took the relaxation's first steps, and DFT finished it. No distortion of lower symmetry was looked for, except any that an order of spins or orbitals brings, so the crystal may be unstable against one.", "The values with spin–orbit coupling rest on a further run, with no atom moved. All the others leave it out.", "The hull is built from a list of measured and predicted phases of these elements, in the same method. Most of those were relaxed by a learned potential and then loosely by DFT, which in a few left the potential's cell as it was.", "In our tests the cohesive energies of 22 transition metals missed by 0.4 eV per atom on average, and a compound carries its elements' errors in proportion.", "The states at the Fermi level are averaged over about 0.1 eV.", "The formation energy is relative to hcp Y (ferromagnetic in r²SCAN, unlike the real metal; the moments lower that metal by about 40 meV per Y atom), hcp Hf and black As (not its usual form).", "Our list of phases has no other structure of this formula, so none was compared."], "structure": {"cell": {"a": 3.94, "c": 19.505}, "sites": [["Y", "3a", 0, 0, 0], ["Hf", "3b", 0, 0, 0.5], ["As", "6c", 0, 0, 0.2441]], "relaxed_in": "r²SCAN", "before_relaxation": {"source": "a calculated one from the Alexandria database", "space_group": "R-3m", "cell": {"a": 3.949, "c": 19.594}, "sites": [["Y", "3a", 0, 0, 0], ["Hf", "3b", 0, 0, 0.5], ["As", "6c", 0, 0, 0.2442]]}}, "values": {"formation_energy_eV_per_atom": -1.465, "energy_above_hull_meV_per_atom": 19, "cohesive_energy_eV_per_atom": 5.52, "band_gap_eV": 0.0, "states_at_fermi_level_per_eV_per_atom": 0.38, "unenhanced_sommerfeld_coefficient_mJ_per_K2_per_mol_of_atoms": 0.9, "density_g_per_cm3": 7.92, "volume_Å3_per_atom": 21.86, "magnetic_order": "none", "formation_energy_with_spin_orbit_eV_per_atom": -1.463, "band_gap_with_spin_orbit_eV": 0.0, "states_at_fermi_level_with_spin_orbit_per_eV_per_atom": 0.39, "dimensions_of_bonding": 3, "is_polar": false, "nearest_neighbours_Å": {"Hf–As": 2.73, "Y–As": 2.86}, "neighbours": {"Y": "6 As at 2.86 Å [YAs₆ octahedron, angles 87 to 93°]", "Hf": "6 As at 2.73 Å [HfAs₆ octahedron]", "As": "3 Hf at 2.73 Å and 3 Y at 2.86 Å"}, "shortest_distances_of_other_pairs_Å": {"Y–Y": 3.94, "Hf–Hf": 3.94, "Y–Hf": 3.97}, "lowest_mixture_of_other_formulas": [{"formula": "HfAs", "space_group": "P6_3/mmc", "share_of_atoms": 0.5, "formation_energy_eV_per_atom": -1.151, "structure_is_from": "the Materials Project"}, {"formula": "YAs", "space_group": "Fm-3m", "share_of_atoms": 0.5, "formation_energy_eV_per_atom": -1.816, "structure_is_from": "the Materials Project"}], "energy_above_that_mixture_meV_per_atom": 19}, "notes_on_the_results": {"notes": ["Through its 6 As, Y shares edges with 6 Y and 6 Hf, and corners with 6 Hf. Through its 6 As, Hf shares edges with 6 Y and 6 Hf, and corners with 6 Y.", "No lower state came from starting with parallel spins."]}, "run_times": {"relaxation_and_ground_state": ["The learned potential PET-MAD, first guess at the structure, which DFT may not use (4 atoms): 17 s on 4 vCPUs (Intel Xeon).", "r²SCAN single point, 4 runs (4 atoms): from 6 s (392 k-points, light settings) to 8 s (392 k-points, spin-polarised, light settings) on 4 vCPUs (AMD EPYC), summing to 28 s.", "r²SCAN relaxation (4 atoms, 500 k-points, 4 steps): 10 s on 4 vCPUs (AMD EPYC).", "r²SCAN relaxation (4 atoms, 2,916 k-points, 4 steps): 11 s on 16 vCPUs (AMD EPYC).", "r²SCAN single point with band energies (4 atoms, 500 k-points, bands at 266 k-points): 12 s on 4 vCPUs (AMD EPYC).", "r²SCAN single point with density of states (4 atoms, 1,728 k-points): 17 s on 4 vCPUs (AMD EPYC).", "r²SCAN+SOC single point with density of states (4 atoms, 1,728 k-points): 11 s on 16 vCPUs (AMD EPYC).", "Together these used 11 vCPU-minutes."]}}